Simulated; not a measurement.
{"formula": "Ba5Se4S", "space_group": "Immm", "property": "point defect", "of": {"defect": "interstitial Ba"}, "method": {"name": "r²SCAN+rVV10 supercell at one k-point, searched from several starting structures in PBEsol, corrected for its size, and set against HSE06's band edges", "program": "VASP 6.6.1, with our DFT code for the band edges and the permittivity, and pydefect 0.10.1 for the correction"}, "notes": ["Charges from +2 to 0 were calculated, in a supercell of 50 atoms whose images lie 11.4 Å apart. There, at one mean-value k-point, away from Γ, VASP relaxed seven defect structures with PBEsol, and then, with r²SCAN+rVV10, the best at each charge that the defect held. A relaxation stops, often at its first step in the second functional, once it is predicted to gain under 4 meV more in the first or 8 meV in the second, and that gain is counted. One that runs out of steps may have up to 50 meV left. The size correction (after Kumagai and Oba) uses a static permittivity of 12.1 to 12.5 by axis.", "The remaining notes are on the crystal's structure and ground state.", "The gap in r²SCAN+rVV10 is typically 20 to 30% too narrow, by our tests."], "caution": "Some of these results are doubtful; see the notes after them.", "values": {"host_band_gap_eV": 2.84, "stable_charges": [2, 1, 0], "further_charges_may_be_stable": true, "transition_levels": [{"charges": "+2/+1", "above_valence_band_eV": 2.61, "below_conduction_band_eV": 0.23}, {"charges": "+1/0", "above_valence_band_eV": 2.82, "below_conduction_band_eV": 0.02, "kind": "probably a shallow donor"}], "formation_energy_with_fermi_level_at_valence_band_top_eV": {"+2": -1.7, "+1": 0.91, "0": 3.73}, "formation_energy_with_fermi_level_in_mid_gap_eV": 1.14, "growth_for_these_energies": {"favours_the_defect": "most", "chemical_potentials_from_elements_at_0_K_eV": {"Ba": 0.0}, "in_equilibrium_with": ["elemental Ba"]}, "opposite_growth": {"chemical_potentials_from_elements_at_0_K_eV": {"Ba": -4.65}, "in_equilibrium_with": ["solid BaSe from the Materials Project", "solid BaSe₃ from the Materials Project"], "adds_to_formation_energy_eV": 4.65}, "unpaired_electrons": {"+2": 0, "+1": 1, "0": null}}, "structure": {"cell": {"a": 4.64, "b": 6.57, "c": 23.216}, "sites": [["Ba", "2a", 0, 0, 0], ["Ba", "4i", 0, 0, 0.2007], ["Ba", "4i", 0, 0, 0.4036], ["Se", "4j", 0.5, 0, 0.0996], ["Se", "4j", 0.5, 0, 0.3016], ["S", "2d", 0.5, 0, 0.5]], "relaxed_in": "r²SCAN+rVV10", "starting_structure": "a calculated one from the Alexandria database"}, "ground_state": {"method": "r²SCAN+rVV10", "program": "our DFT code", "energy_above_hull_meV_per_atom": 4, "magnetic_order": "none"}, "notes_on_the_results": {"notes": ["Aligned by the mean electrostatic potential, HSE06's valence-band top lies 0.33 eV below r²SCAN+rVV10's, and its conduction-band bottom 0.27 eV above r²SCAN+rVV10's, whose gap is 2.24 eV with the supercell's settings. Unless it is said below, a deep level stays put while those edges move, so its depth changes by that edge's shift.", "At a charge of +1 and 0 the electron has a wide orbital made of the band's own states, so that electron's energy is counted from the conduction-band bottom, and moves with it from r²SCAN to HSE06.", "At a charge of +2, it has 1 S at 2.85 Å, 3 Se at 2.96 Å and 4 Ba at 3.33 to 3.40 Å. At a charge of +1, with one unpaired electron and 30% of the atoms' spin on three Ba, it has 1 S at 2.87 Å, 3 Se at 2.99 Å and 4 Ba at 3.28 to 3.37 Å. At a charge of 0, it has 1 S at 2.87 Å, 3 Se at 2.98 Å and 4 Ba at 3.29 to 3.37 Å.", "These energies put the crystal 4 meV per atom above its competing phases of other formulas, which is within the functional's error, so it is taken as level with them, which narrows the chemical potentials' range or fixes them.", "The following capture's numbers are only for information, and aren't settled, since a carrier has a wide orbital, which so small a cell confines. At a charge of +1 the defect can capture a hole from the valence-band top, which frees 2.61 eV. The atoms then move, by 1.5 amu^½ Å in mass-weighted distance, and give 0.19 eV to phonons, so the emission peaks at 2.42 eV. Of that relaxation, 0.15 eV is the correction for the cell's size, mostly for the ions' polarisation beyond it. The motion and its forces are only those within the cell. They relax too little within the cell for the phonons' energy to be told from noise, but by a classical estimate the band is 0.23 eV wide at half its height at 300 K. As it came, that energy is 21 meV, for a Huang–Rhys factor of 8.9, which is only for information. The two states' parabolas cross 7.8 eV up, which is the classical barrier to capture without light. Any error in HSE06's gap passes into these energies.", "The spin isn't settled, since with two unpaired electrons the charge of 0 lies only about 0.02 eV higher than with none. No run was made at a negative charge, since the search stops where PBEsol shows no level of the defect's own for more electrons, so such a state isn't ruled out.", "With the Fermi level less than 0.85 eV above the valence-band top its energy is below zero, so it would form until it had pushed the Fermi level back.", "The level (+1/0) is probably shallow, since nearly all of its depth is the correction for the cell's size. The charge +1 is stable by only 0.10 eV, which is within this method's error, so it may not be stable at all. Each charge's spin was chosen at a k-point that splits degenerate levels, and in PBEsol unless another came close there, so a higher one may be the true one. Only its likeliest places were calculated, so a lower one may have been missed. Only the nearest neighbours are listed, so longer bonds may be left out. HSE06 often makes so wide a gap too narrow, by a few tenths of an eV or, in the widest, by over 2 eV, so levels may lie further from one edge or both than is given, and one just inside the true gap may be missed. The edges' error also passes into the formation energies of charged states, and of those with a shallow or localised carrier."], "on_the_method": {"known_error": "This sort of defect wasn't checked systematically, but donors' levels deeper than 0.1 eV were 0.4 eV from measured ones on average, and anion vacancies' 0.6 eV; formation energies were 0.5 eV off for Schottky and Frenkel pairs, nearly all in halides, and a like calculation of neutral oxygen vacancies was 0.8 eV off."}}, "run_times": {"this_property": ["Our DFT code, r²SCAN single point, 2 runs (10 atoms): 9 s (25 k-points) and 16 s (120 k-points) on 4 vCPUs (AMD EPYC).", "Our DFT code, r²SCAN single point with band energies, 2 runs (10 atoms, 25 k-points): 10 s (bands at 13 k-points) and 20 s (bands at 59 k-points) on 4 vCPUs (AMD EPYC).", "Our DFT code, HSE06 single point with band energies (10 atoms, 25 k-points, bands at 4 k-points): 1.9 min on 16 vCPUs (Intel Xeon).", "Our DFT code, r²SCAN single point with band energies (10 atoms, 64 k-points, bands at 4 k-points): 31 s on 4 vCPUs (Intel Xeon).", "Our DFT code, r²SCAN DFPT Γ-point phonons, permittivity and Born charges with their ground state (10 atoms, 40 k-points, further k-points of its own for the field's response): 61 s on 16 vCPUs (Intel Xeon).", "pydefect, finite-size charge corrections, 8 runs: 2 to 3 s each on 4 vCPUs, summing to 21 s.", "Its runs, timed or not, include those on the perfect crystal, and any on an element, but not those behind its hull of competing phases."]}}